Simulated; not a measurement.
{"formula": "MnRhGe", "space_group": "P6_3/mmc", "property": "relaxed structure and formation energy", "method": {"name": "r²SCAN", "program": "dft", "known_error": "On magnetic metals in our tests, it missed measured formation enthalpies by 0.08 eV per atom and volumes by 2% on average. Its competing phases and elements may have used any of our builds. Put on one zero, their energies agreed within 0.13 meV per atom in nine of ten, but about one magnetic run in fifty ended in another state."}, "notes": ["A learned potential took the relaxation's first steps, and DFT finished it. No distortion of lower symmetry was looked for, except any that an order of spins or orbitals brings, so the crystal may be unstable against one.", "The hull is built from a list of measured and predicted phases of these elements, in the same method. Most of those were relaxed by a learned potential and then loosely by DFT, which in a few left the potential's cell as it was.", "In our tests the cohesive energies of 22 transition metals missed by 0.4 eV per atom on average, and a compound carries its elements' errors in proportion.", "The states at the Fermi level are averaged over about 0.1 eV.", "The formation energy is relative to antiferromagnetic δ-Mn (lower in r²SCAN than its usual form), fcc Rh and diamond Ge.", "r²SCAN can give a metal moments that are too large, or that the real one lacks, and can choose the wrong order.", "r²SCAN's large moments on Mn made several metals' volumes over 5% too large in our tests."], "structure": {"cell": {"a": 4.259, "c": 5.497}, "sites": [["Mn", "2a", 0, 0, 0], ["Rh", "2c", "1/3", "2/3", 0.25], ["Ge", "2d", "1/3", "2/3", 0.75]], "relaxed_in": "r²SCAN", "before_relaxation": {"source": "a guess, made by putting other elements into a known structure and scaling its cell", "space_group": "P6_3/mmc", "cell": {"a": 4.284, "c": 5.387}, "sites": [["Mn", "2a", 0, 0, 0], ["Rh", "2c", "1/3", "2/3", 0.25], ["Ge", "2d", "1/3", "2/3", 0.75]]}}, "values": {"formation_energy_eV_per_atom": -0.462, "energy_above_hull_meV_per_atom": 69, "cohesive_energy_eV_per_atom": 4.65, "band_gap_eV": 0.0, "states_at_fermi_level_per_eV_per_atom": 0.42, "unenhanced_sommerfeld_coefficient_mJ_per_K2_per_mol_of_atoms": 0.98, "density_g_per_cm3": 8.86, "volume_Å3_per_atom": 14.39, "magnetic_order": "ferromagnetic", "kind_of_order_is_decided_in_this_method": true, "net_moment_μB_per_formula_unit": 3.99, "dimensions_of_bonding": 3, "is_polar": false, "nearest_neighbours_Å": {"Rh–Ge": 2.46, "Mn–Mn": 2.75}, "neighbours": {"Mn": "2 Mn at 2.75 Å, 6 Rh at 2.82 Å and 6 Ge at 2.82 Å", "Rh": "5 Ge (3 at 2.46 and 2 at 2.75 Å) and 6 Mn at 2.82 Å", "Ge": "5 Rh (3 at 2.46 and 2 at 2.75 Å) and 6 Mn at 2.82 Å"}, "shortest_distances_of_other_pairs_Å": {"Rh–Rh": 3.69, "Ge–Ge": 3.69}, "lowest_mixture_of_other_formulas": [{"formula": "Rh2MnGe", "space_group": "Fm-3m", "share_of_atoms": 0.5, "formation_energy_eV_per_atom": -0.586, "structure_is_from": "the Materials Project"}, {"formula": "Mn5Ge3", "space_group": "P6_3/mcm", "share_of_atoms": 0.333, "formation_energy_eV_per_atom": -0.193, "structure_is_from": "the Materials Project"}, {"formula": "RhGe", "space_group": "Pnma", "share_of_atoms": 0.167, "formation_energy_eV_per_atom": -0.558, "structure_is_from": "the Materials Project"}], "energy_above_that_mixture_meV_per_atom": -12}, "measured": ["Measured on MnGeRh (Ima2): volume 14.71 Å³/atom (diffraction)."], "notes_on_the_results": {"notes": ["The crystal lies 69 meV per atom above another structure of this formula, a measured one (COD 1535989) in space group Ima2. That structure has a formation energy of −0.531 eV per atom and 14.7 Å³ per atom, and is listed with 18 atoms in its primitive cell. On its own mesh of k-points, that structure's gap is zero in r²SCAN."]}, "run_times": {"relaxation_and_ground_state": ["The learned potential PET-OMat, first guess at the structure, which DFT may not use (6 atoms): 10 s on 4 vCPUs (AMD EPYC).", "r²SCAN single point, 9 runs (spin-polarised): from 8 s (6 atoms, 567 k-points, light settings) to 23 s (6 atoms, 1,296 k-points) on 4 vCPUs, summing to 2.5 min.", "r²SCAN single point, 5 runs (12 atoms, spin-polarised): from 12 s (350 k-points, light settings) to 25 s (720 k-points) on 16 vCPUs (Intel Xeon), summing to 1.7 min.", "r²SCAN relaxation, 6 runs (spin-polarised): from 13 s (6 atoms, 1,440 k-points, 4 steps) to 44 s (12 atoms, 504 k-points, 4 steps) on 16 vCPUs (Intel Xeon), summing to 2.9 min.", "r²SCAN single point with band energies (6 atoms, 1,440 k-points, bands at 218 k-points, spin-polarised): 9 s on 16 vCPUs (Intel Xeon).", "Together these used 87 vCPU-minutes."]}}